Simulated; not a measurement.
{"formula": "Ag2Zn3Ga", "space_group": "P-1", "property": "Bader charges", "method": {"name": "r²SCAN, with Bader's analysis of the density", "program": "our DFT code", "known_error": "In our tests on over 100 crystals, our DFT code's and VASP's mean charges of an element differed by 0.01 e in the median, and by about 0.3 e at most, in perchlorates, where our DFT code's match a calculation with all the electrons."}, "notes": ["A Bader charge is not an oxidation state: in a salt it's usually smaller, and in an alloy it also counts how the atoms share the space.", "Our own script averages the atoms' charges, and gives any maximum of the density on a bond between two like atoms of a non-metal or metalloid to those atoms.", "Electrons between the atoms, as in an electride, count as an atom's unless the density has a maximum there."], "values": {"mean_charges_e": {"Ag": -0.26, "Zn": 0.16, "Ga": 0.05}, "mean_basin_volumes_Å3": {"Ag": 17.6, "Zn": 14.0, "Ga": 15.8}}, "structure": {"cell": {"a": 5.247, "b": 5.28, "c": 7.532, "alpha": 96.43, "beta": 95.41, "gamma": 114.67}, "sites": [["Ag", "2i", 0.0217, 0.2683, 0.0592], ["Ag", "2i", 0.1682, 0.9066, 0.6086], ["Zn", "2i", 0.3161, 0.0666, 0.2738], ["Zn", "2i", 0.3496, 0.5926, 0.3856], ["Zn", "2i", 0.4877, 0.2317, 0.9453], ["Ga", "2i", 0.185, 0.4301, 0.7223]], "relaxed_in": "r²SCAN", "starting_structure": "a calculated one from the Alexandria database"}, "ground_state": {"method": "r²SCAN", "program": "our DFT code", "energy_above_hull_meV_per_atom": 43, "magnetic_order": "none"}, "run_times": {"this_property": ["Our DFT code, r²SCAN single point with Bader charges (12 atoms, 540 k-points): 32 s on 16 vCPUs (AMD EPYC)."]}}